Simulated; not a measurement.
{"formula": "LiTiCl4", "space_group": "P2/m", "property": "magnetic ordering temperature, exchange couplings and magnons", "method": {"name": "r²SCAN+U+rVV10 (U = 1.4 eV on Ti) fit to collinear orders' energies, with a classical Monte Carlo", "program": "The DFT code and UppASD 6.0.2", "known_error": "On oxides and fluorides with a U it was mostly too low, and came within a quarter of the measured ordering temperature for 7 of 9 in our first test but only 1 of 11 in a second, where it gave 0.1 to 2 times the measured one, and it was far too high for a ferromagnetic iodide."}, "notes": ["The couplings are from the energies of collinear orders, with the relaxed crystal held. 18 runs were made, in cells of up to 24 atoms. The k-meshes have 16 to 36 points.", "The magnons are from linear spin-wave theory without anisotropy.", "The Curie–Weiss temperature is much rougher than an ordering temperature, and can have the wrong sign where couplings compete.", "A coupling's neighbours are the number of such pairs that an atom of its first site has, on average.", "With the same couplings, quantum spins S would have mean-field and Curie–Weiss temperatures (S + 1)/S times as large as these classical ones.", "With a U the couplings and magnons may still be too strong. Classical spins order too low, which can hide that in the temperature.", "The remaining notes are on the crystal's structure and ground state.", "In our tests on five chlorides and bromides, the gap in r²SCAN with a U was up to 1.5 eV too narrow.", "r²SCAN+U+rVV10 can choose the wrong magnetic order, or give one to a crystal that really has none.", "A U can give moments to a compound with one d electron that really has none, as it does the metal SrVO₃, and VO₂, whose ions really pair."], "caution": "Some of these results are doubtful; see the notes after them.", "values": {"neel_temperature_K": null, "mean_field_temperature_K": 42, "curie_weiss_temperature_K": -46, "model_keeps_the_order": true, "magnon_bandwidth_meV": 21, "fastest_magnon_speed_km_per_s": 11, "slowest_magnon_speed_km_per_s": 0.68, "mean_spins_with_what_they_induce_μB": {"Ti": 1.0}, "chief_couplings": [{"pair": "Ti–Ti", "distance_Å": 3.61, "neighbours": 2, "spins": "opposed", "J_meV": -5.64}, {"pair": "Ti–Ti", "distance_Å": 5.79, "neighbours": 2, "spins": "parallel", "J_meV": 0.04}, {"pair": "Ti–Ti", "distance_Å": 6.82, "neighbours": 4, "spins": "opposed", "J_meV": 0.01}, {"pair": "Ti–Ti", "distance_Å": 7.16, "neighbours": 4, "spins": "opposed", "J_meV": 0.0}, {"pair": "Ti–Ti", "distance_Å": 7.21, "neighbours": 2, "spins": "parallel", "J_meV": -0.29}]}, "structure": {"cell": {"a": 6.187, "b": 3.607, "c": 5.79, "beta": 90.07}, "sites": [["Li", "1a", 0, 0, 0], ["Ti", "1e", 0.5, 0.5, 0], ["Cl", "2m", 0.3403, 0, 0.2402], ["Cl", "2n", 0.1846, 0.5, 0.7686]], "relaxed_in": "r²SCAN+U+rVV10 (U = 1.4 eV on Ti)", "starting_structure": "a calculated one from the Alexandria database"}, "ground_state": {"method": "r²SCAN+U+rVV10", "program": "dft", "energy_above_hull_meV_per_atom": 0, "magnetic_order": "antiferromagnetic"}, "notes_on_the_results": {"notes": ["They are fitted to E = −Σ J e·e over pairs of unit vectors, so a positive J favours parallel spins. There are 6 couplings, out to 7.2 Å, which take in those of longer bonds. Of the couplings, 1 is too small to tell from none, and taken as none. The fit misses the energies by 0.00 meV per spin, where those energies span 11 meV per spin.", "All of one atom's couplings add up to: Ti +10.8 meV. In such a sum each counts as positive where it favours this order. In the model, parallel spins lie 11 meV per spin above this order, with the structure held.", "In the model this order is stable against every small turn, so no spiral, canting or other order lies lower.", "In a classical Monte Carlo (UppASD) it orders at 4.2 K, against 42 K in mean field. Its couplings of over a twentieth of the strongest join the spins only into chains. The Monte Carlo's figure then rests on what little holds the order together, and on the shape of the sample that was simulated, so it isn't given as a value. Whether and where the real crystal orders would also depend on quantum fluctuations and on the anisotropy, which is left out."]}, "run_times": {"this_property": ["r²SCAN+U+rVV10 single point, 14 runs (12 atoms, spin-polarised): from 14 s to 25 s (both of those: 32 k-points) on 4 vCPUs (Intel Xeon), summing to 4.7 min.", "r²SCAN+U+rVV10 single point, 4 runs (24 atoms, 16 k-points, spin-polarised): 9 to 22 s each on 16 vCPUs (Intel Xeon), summing to 55 s.", "UppASD, classical Heisenberg Monte Carlo temperature scan with the model's ground state and spin waves (2 spins and 14 couplings per cell, supercells of some thousands of spins): 19 s on 16 vCPUs (AMD EPYC).", "Together these used 39 vCPU-minutes."]}}